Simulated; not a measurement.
{"formula": "AgZn2AlSe4", "space_group": "I-42m", "property": "Seebeck coefficient against doping and temperature", "of": {"carriers": "electrons"}, "method": {"name": "Boltzmann equation at a constant relaxation time, on r²SCAN's bands with spin–orbit coupling", "program": "The DFT code and BoltzTraP2 26.3.1"}, "notes": ["BoltzTraP2 interpolated the bands from 130 k-points that symmetry leaves distinct, and misses further points near the edges by about 2 meV.", "Each mass is that of one parabolic band with as many electrons and the same conductivity or Seebeck coefficient.", "The values without an axis are for grains of all orientations side by side.", "While one sign of carrier conducts, the coefficient depends on how the relaxation time changes with energy, and not on its length. The second set of values has scattering in proportion to the density of states, which in doped crystals missed measurements by more, nearly always falling short, and sometimes had the wrong sign.", "The highest power factor is sought among the dopings of 10¹⁷ to 10²¹ per cm³ that give the coefficient the carriers' own sign, and leave the Fermi level within 0.5 eV of the gap.", "Doping only moves the Fermi level in the static crystal's bands, which is crude at 10²¹ per cm³. Phonon drag and polarons are left out, and whether the crystal can be so doped or so heated isn't calculated.", "The remaining notes are on the crystal's structure and ground state.", "r²SCAN puts Cu's and Ag's filled d levels too high, so such a compound's gap is typically 0.6 to 1.1 eV too narrow, and can close."], "caution": "Some of these results are doubtful; see the notes after them.", "values": {"net_doping_per_cm3": [1e+18, 1e+19, 1e+20, 1e+21], "seebeck_coefficient_microvolt_per_K": {"300 K": [-248, -91, -24, null], "600 K": [-338, -158, -49, null], "900 K": [-394, -206, -73, null]}, "seebeck_coefficient_with_scattering_by_density_of_states_microvolt_per_K": {"300 K": [-199, -56, -7, null], "600 K": [-283, -109, -15, null], "900 K": [-335, -150, -25, null]}, "seebeck_coefficient_by_axis_microvolt_per_K": {"a": {"300 K": [-248, -91, -25, null], "600 K": [-339, -158, -49, null], "900 K": [-395, -207, -73, null]}, "c": {"300 K": [-248, -90, -24, null], "600 K": [-338, -157, -48, null], "900 K": [-394, -206, -72, null]}}, "conductivity_over_relaxation_time_1e18_per_ohm_m_s": {"300 K": [0.18, 1.7, 12, null], "600 K": [0.17, 1.6, 12, null], "900 K": [0.16, 1.5, 12, null]}, "conductivity_over_relaxation_time_by_axis_1e18_per_ohm_m_s": {"a": {"300 K": [0.18, 1.7, 12, null], "600 K": [0.17, 1.6, 12, null], "900 K": [0.16, 1.5, 12, null]}, "c": {"300 K": [0.19, 1.8, 13, null], "600 K": [0.18, 1.7, 12, null], "900 K": [0.16, 1.6, 12, null]}}, "undoped_seebeck_coefficient_microvolt_per_K": {"900 K": -739}, "undoped_seebeck_coefficient_with_scattering_by_density_of_states_microvolt_per_K": {"900 K": -874}, "undoped_seebeck_coefficient_by_axis_microvolt_per_K": {"a": {"900 K": -743}, "c": {"900 K": -731}}, "undoped_conductivity_over_relaxation_time_1e18_per_ohm_m_s": {"900 K": 0.00031}, "undoped_conductivity_over_relaxation_time_by_axis_1e18_per_ohm_m_s": {"a": {"900 K": 0.00031}, "c": {"900 K": 0.00032}}, "undoped_carriers_of_each_sign_per_cm3": {"900 K": 1800000000000000.0}, "fermi_level_above_the_conduction_band_bottom_eV": {"300 K": [0.0, 0.11, 0.43, null], "600 K": [-0.07, 0.08, 0.42, null], "900 K": [-0.16, 0.04, 0.41, null]}, "conductivity_mass_in_electron_masses": {"300 K": [0.15, 0.16, 0.23, null], "600 K": [0.16, 0.17, 0.23, null], "900 K": [0.18, 0.18, 0.24, null]}, "seebeck_mass_in_electron_masses": {"300 K": [0.14, 0.15, 0.17, null], "600 K": [0.15, 0.15, 0.18, null], "900 K": [0.15, 0.16, 0.18, null]}, "highest_power_factor_over_relaxation_time_1e10_W_per_m_K2_s": {"300 K": 1.5, "600 K": 4.1, "900 K": 7.4}, "doping_at_that_power_factor_per_cm3": {"300 K": 4e+18, "600 K": 1e+19, "900 K": 3e+19}, "seebeck_coefficient_at_that_power_factor_microvolt_per_K": {"300 K": -137, "600 K": -135, "900 K": -137}, "gap_of_these_bands_eV": 1.6}, "structure": {"cell": {"a": 5.813, "c": 11.202}, "sites": [["Ag", "2a", 0, 0, 0], ["Zn", "4d", 0, 0.5, 0.25], ["Al", "2b", 0, 0, 0.5], ["Se", "8i", 0.2328, 0.2328, 0.3714]], "relaxed_in": "r²SCAN", "starting_structure": "a calculated one, made by putting other elements into a structure from the Materials Project or the Crystallography Open Database and relaxing it with the learned potential PET-OMat"}, "ground_state": {"method": "r²SCAN", "program": "dft", "energy_above_hull_meV_per_atom": 10, "magnetic_order": "none"}, "notes_on_the_results": {"notes": ["The bands have a gap of 1.60 eV, against a gap of 1.66 eV without spin–orbit coupling.", "Within 0.3 eV of their bottom, the conduction bands have minima at Γ (one valley).", "The undoped values hang on the gap, and the coefficient above all on the assumption that electrons and holes have the same relaxation time. At 900 K they hold only for a perfect crystal, since a real one's defects can outnumber so few carriers. At 900 K the coefficient can be tens of μV/K off, since the sums count no state over 18 kT from the Fermi level. At 300 and 600 K the gap is too wide for the sums to give them.", "A null Seebeck coefficient at one doping is where the Fermi level would lie over 0.5 eV beyond the gap, which wasn't calculated."], "on_the_method": {"known_error": "In our only tests with gaps over 1 eV in r²SCAN, on three oxides and TiCoSb, whose gaps reach 2.2 eV, it fell short of all 14 measured coefficients, typically by a third."}}, "run_times": {"this_property": ["r²SCAN+SOC single point with band energies, 4 runs (8 atoms, 75 k-points): from 13 s (bands at 27 k-points) to 23 s (bands at 43 k-points) on 16 vCPUs (AMD EPYC), summing to 71 s.", "BoltzTraP2, band interpolation and Boltzmann transport (8 atoms, 10 bands, 130 irreducible k-points): 6 s on 4 vCPUs (AMD EPYC).", "BoltzTraP2, band interpolation and search for valleys (8 atoms, 10 bands, 130 irreducible k-points): 6 s on 4 vCPUs (AMD EPYC).", "Together these used 20 vCPU-minutes."]}}